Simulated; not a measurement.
{"title": "On amorphous HfO₂ with 6.7 F per nm², one Hf atom takes 3 H in exchange for the surface's halide", "sort": "ligand exchange", "process": "A model of a step in thermal atomic layer etching. Materials and reagents are varied systematically, so this pair needn't be a known or workable etch.", "surface": "amorphous HfO₂ with 6.7 F per nm². The reacting atom is one of the top Hf atoms, chosen for its bonds to F. As prepared it has 5 F and 1 O as neighbours, of which 1 F is terminal. But the starting surface here is a rebuilt form that a search found, 0.21 eV below the prepared one in r²SCAN+rVV10, in which the Hf atom has 5 F and 1 O as neighbours. An O and an F beside that atom have traded sites.", "notation": "Each energy is that of its equation's right side less the left, so it's negative where energy is released. What isn't in square brackets is a gas.", "series": [{"series": "On fluorides and fluorinated surfaces, a metal atom takes 3 H in exchange for the surface's halide", "what_changes": "the surface", "here": "amorphous HfO₂ with 6.7 F per nm²"}, {"series": "On surfaces of HfO₂ that end in a halide, a metal atom takes 3 H in exchange for the surface's halide", "what_changes": "the face or the site", "here": "amorphous HfO₂ with 6.7 F per nm²"}, {"series": "On amorphous HfO₂ with 6.7 F per nm², one Hf atom takes 3 of an anionic ligand in exchange for the surface's halide", "what_changes": "the ligand", "here": "H"}, {"series": "On amorphous HfO₂ with 6.7 F per nm², one Hf atom takes one H after another", "what_changes": "their number", "here": 3}], "method": {"slab": "The slab was cut from a glass that the learned potential PET-MAD-S 1.6 quenched from the melt, and that r²SCAN+rVV10 relaxed to zero stress. Its lower part is held, and carries three split water molecules. That potential placed the water, and annealed the slab, and r²SCAN+rVV10 then chose among several forms. The top's F atoms took the places of the hydroxyls from four split water molecules. For this record DFT relaxed all but the 49 held atoms of the slab's 97 (Hf₂₈H₆O₅₅F₈), in a periodic cell of 11.05 by 10.82 Å at 92° (1.19 nm²) that is 32.5 Å high.", "dft": "Plane-wave PAW DFT in our DFT code, with a cutoff of 570 eV (around which the plane waves fade out), the Γ point alone, Gaussian smearing of 0.02 eV and a dipole correction. Each gas is one molecule in a box, at the same cutoff. Structures were converged on r²SCAN+rVV10's own forces, to 0.03 eV/Å unless a doubt says otherwise, by our optimiser, in which a learned potential only chooses the next point. Each energy is then a single point with a search for lower electronic states, magnetic ones included. The values in HSE06-D3(BJ), rev-vdW-DF2, RPBE and ωB97M-V are such single points on r²SCAN+rVV10's structures, and not those methods' own minima or saddles. RPBE has no dispersion term, so can put a state that dispersion binds, as it does a large adsorbed molecule, far too high.", "search": "Each changed surface was searched with the potential PET-MAD-S 1.6, learned from r²SCAN without spin, with D3(BJ) added, in 432 to 528 relaxations from random starts, short hot dynamics, ligands placed anew and hops of anions. Only forms in which every ligand is whole and bonded to the reacting atom, and no other metal atom has moved by over 1.6 Å, were counted. Those counts include a deeper search, from new starts and with more moves of anions, for the surface with 2 H on its Hf atom and 2 F fewer, the surface with 3 H on its Hf atom and 3 F fewer and the surface without its Hf atom and 4 F. The vacancy was also searched without the limit on moves, which gained 0.1 eV at most. More starts were then made from these states' forms and their relatives' (with other ligands, or more or fewer, on this slab or a like one), and most were first relaxed and ranked with a second learned potential. Such a start led DFT to the given form of [the starting surface], [the surface with 2 H on its Hf atom and 2 F fewer] and [the surface with 3 H on its Hf atom and 3 F fewer]. This record's counts and times leave out that ranking, and the starts that weren't kept. Molecules' shapes and spins were searched with the learned potential OrbMol-v2. DFT relaxed the lowest one or few of each, and its own lowest is given. A lower form may exist."}, "known_errors": ["This sort missed our check against the temperatures at which chlorosilanes and TiCl₄ begin to etch fluoride powders, which tests only an order. Over 17 cases, the energy of an atom's whole removal from one flat face in r²SCAN+rVV10 put 28 of 38 like pairs (74%) in the measured order, where the mark was 75% and chance gives 50%. Those cases rest on seven slabs, and no other ligand or sort of surface was tested.", "A search with twice the effort and another seed led DFT to a form of one of the changed surfaces over 0.1 eV lower in 11 of 46 repeated cases (by up to 1.33 eV). Those repeats were made without any deeper search. On halides, slabs with 1.5 to 2.1 times the atoms changed 12 cases' energies by 0.076 eV on average (2.1% of their mean size), and by at most 0.22. VASP, on the same structures and where it found the same total moments, changed 26 cases' energies by 0.035 eV on average (1.3% of their mean size), and by at most 0.18. A finer k-mesh changed 24 cases' energies by 0.007 eV on average (0.2% of their mean size), and by at most 0.08.", "With two or more ligands on the atom, one search alone can miss a far lower form. ", "Molecules and crystals passed our check of the changes between like cases, against measured or tabulated enthalpies, which include the vibrations that these energies lack. r²SCAN+rVV10's mean errors, with their shares of the enthalpies' mean size, were 0.17 eV (5%) for 19 sublimations of halides, 0.10 eV (9%) for 13 gaseous dimers and adducts, 0.31 eV (33%) for 9 gas reactions that each exchange two to four F for Cl (half of it from InF₃ alone) and 0.33 eV (35%) for 4 reactions that form gaseous acetylacetonates. In the first two groups its values mostly lie above the enthalpies. On r²SCAN+rVV10's structures the four shares were 4, 8, 50 and 52% in HSE06-D3(BJ); 11, 10, 39 and 46% in rev-vdW-DF2; 43, 42, 41 and 53% in RPBE; 4, 5, 35 and 24% in ωB97M-V.", "Energies are electronic ones, extrapolated to no smearing, with no zero-point, thermal or entropy terms and no spin–orbit coupling. They hold for this slab and coverage, and the slab's size wasn't varied for this case.", "These are differences between minima. No barrier was calculated, nor any decomposition of the ligands, and each gas is the one written molecule, though some would condense or form larger ones."], "doubts": ["This is one patch of 1.2 nm² of one glass, whose sites differ from each other and from other patches'."], "values": [{"quantity": "energy to take up the last ligand from its acid", "definition": "[the surface with 2 H on its Hf atom and 2 F fewer] + H₂ → [the surface with 3 H on its Hf atom and 3 F fewer] + HF", "eV": {"r²SCAN+rVV10": 2.07, "HSE06-D3(BJ)": 1.81, "rev-vdW-DF2": 1.95, "RPBE": 1.75, "ωB97M-V": 1.98}, "agreement": "The 4 methods with dispersion agree on the sign, and span 0.26 eV, or 13% of r²SCAN+rVV10's value. RPBE, without dispersion, has the same sign as r²SCAN+rVV10."}, {"quantity": "energy for the atom to leave with its ligands", "definition": "[the surface with 3 H on its Hf atom and 3 F fewer] → [the surface without its Hf atom and 4 F] + HfH₃F", "eV": {"r²SCAN+rVV10": 5.04, "HSE06-D3(BJ)": 4.96, "rev-vdW-DF2": 4.35, "RPBE": 2.94, "ωB97M-V": 5.04}, "agreement": "The 4 methods with dispersion agree on the sign, and span 0.69 eV, or 14% of r²SCAN+rVV10's value. RPBE, without dispersion, has the same sign as r²SCAN+rVV10."}, {"quantity": "energy for the atom to leave as its plain halide", "definition": "[the starting surface] → [the surface without its Hf atom and 4 F] + HfF₄", "eV": {"r²SCAN+rVV10": 4.53, "HSE06-D3(BJ)": 4.27, "rev-vdW-DF2": 3.63, "RPBE": 1.97, "ωB97M-V": 4.66}, "agreement": "The 4 methods with dispersion agree on the sign, and span 1.03 eV, or 23% of r²SCAN+rVV10's value. RPBE, without dispersion, has the same sign as r²SCAN+rVV10."}, {"quantity": "energy of the whole removal from this site", "definition": "[the starting surface] + 3 H₂ → [the surface without its Hf atom and 4 F] + HfH₃F + 3 HF", "eV": {"r²SCAN+rVV10": 11.52, "HSE06-D3(BJ)": 10.66, "rev-vdW-DF2": 10.46, "RPBE": 8.45, "ωB97M-V": 11.2}, "agreement": "The 4 methods with dispersion agree on the sign, and span 1.06 eV, or 9% of r²SCAN+rVV10's value. RPBE, without dispersion, has the same sign as r²SCAN+rVV10."}, {"quantity": "energy to take up the last ligand from another reagent", "definition": "[the surface with 2 H on its Hf atom and 2 F fewer] + SiH₄ → [the surface with 3 H on its Hf atom and 3 F fewer] + SiH₃F", "eV": {"r²SCAN+rVV10": 0.91, "HSE06-D3(BJ)": 0.81, "rev-vdW-DF2": 0.85, "RPBE": 0.78, "ωB97M-V": 0.88}, "agreement": "The 4 methods with dispersion agree on the sign, and span 0.10 eV, or 11% of r²SCAN+rVV10's value. RPBE, without dispersion, has the same sign as r²SCAN+rVV10."}, {"quantity": "energy of the whole removal from this site by that reagent", "definition": "[the starting surface] + 3 SiH₄ → [the surface without its Hf atom and 4 F] + HfH₃F + 3 SiH₃F", "eV": {"r²SCAN+rVV10": 8.05, "HSE06-D3(BJ)": 7.66, "rev-vdW-DF2": 7.16, "RPBE": 5.53, "ωB97M-V": 7.89}, "agreement": "The 4 methods with dispersion agree on the sign, and span 0.89 eV, or 11% of r²SCAN+rVV10's value. RPBE, without dispersion, has the same sign as r²SCAN+rVV10."}], "notes": ["In the search for the surface with 2 H on its Hf atom and 2 F fewer, the learned potential met a form 0.47 eV below the given one, in which a ligand broke up or bonded to another atom than a metal's, and which DFT didn't calculate. That potential is unreliable where electrons pass to such a metal: it put a hydride on ZrF₄ 2.2 eV lower with its H moved to an F, which in r²SCAN+rVV10 is 2.7 eV higher.", "With 2 H, a form with a ligand on a neighbouring atom may lie lower.", "With 2 H, 1 H lies under the surface, and no way there was calculated. So that state's energy isn't that of binding on top.", "In the search for the surface with 3 H on its Hf atom and 3 F fewer, the learned potential met a form 0.43 eV below the given one, in which a ligand broke up or bonded to another atom than a metal's, and which DFT didn't calculate. That potential is unreliable where electrons pass to such a metal: it put a hydride on ZrF₄ 2.2 eV lower with its H moved to an F, which in r²SCAN+rVV10 is 2.7 eV higher.", "With 3 H, a form with a ligand on a neighbouring atom may lie lower.", "Around the vacancy, 1 of the surface's own O has changed site. That state's energy includes this, on which the methods can differ much."], "states": {"about": "All of these are r²SCAN+rVV10's, unless a key names another method. An atom's number is its place in the cell, and a bonded neighbour is any atom within about 1.3 times the sum of the covalent radii. A slab's gap and edges are those of the whole thin slab at its k-points, surface states and underside included, so they aren't the material's own. Where a molecule has no bound empty level, its LUMO is a state of its box. The dipole is the whole cell's, and is positive where its positive end is on top. Numbers differ from state to state. Positions are those of the reacting atom, its ligands and their bonded neighbours, or of the atoms around a vacancy, with the vacuum along +z.", "each": [{"state": "the starting surface", "formula": "Hf₂₈H₆O₅₅F₈", "other_starts_relaxed_by_dft_lie_higher_by_eV": [0.21], "bonded_neighbours_Å": {"Hf55": "F97 1.88, F72 2.07, F94 2.12, F96 2.16, F95 2.20, O81 1.94"}, "bonds_that_tie_it_to_the_surface_Å": {"Hf55": [1.94, 2.07, 2.12, 2.16, 2.2]}, "bader_charges_e": {"Hf55": 2.83}, "gap_eV": {"r²SCAN+rVV10": 4.42, "HSE06-D3(BJ)": 5.53}, "band_edges_from_the_vacuum_eV": {"r²SCAN+rVV10": {"highest_filled": -7.47, "lowest_empty": -3.05}, "HSE06-D3(BJ)": {"highest_filled": -8.19, "lowest_empty": -2.66}}, "dipole_e_Å": -0.63, "positions_Å": "Hf55 4.42 5.08 17.03; F72 5.22 3.18 17.17; O81 6.02 6.02 16.47; F94 3.00 6.65 17.15; F95 2.74 3.65 16.98; F96 3.51 5.46 15.11; F97 4.49 5.29 18.90"}, {"state": "the surface with 2 H on its Hf atom and 2 F fewer", "formula": "Hf₂₈H₈O₅₅F₆", "other_starts_relaxed_by_dft_lie_higher_by_eV": [0.06, 0.17, 0.2, 0.21], "bonded_neighbours_Å": {"Hf55": "H97 1.81, H96 2.05, O81 1.93, F72 2.07, F94 2.15, F95 2.21"}, "bonds_that_tie_it_to_the_surface_Å": {"Hf55": [1.93, 2.07, 2.15, 2.21]}, "ligands'_bonds_to_metal_atoms_Å": ["H: H96–Hf55 2.05, H96–Hf84 2.12", "H: H97–Hf55 1.81"], "rise_from_its_starting_place_Å": -0.18, "bader_charges_e": {"Hf55": 2.57, "H96": -0.62, "H97": -0.49, "sum over the ligands": -1.12}, "gap_eV": {"r²SCAN+rVV10": 4.2, "HSE06-D3(BJ)": 5.16}, "dipole_e_Å": -0.66}, {"state": "the surface with 3 H on its Hf atom and 3 F fewer", "formula": "Hf₂₈H₉O₅₅F₅", "other_starts_relaxed_by_dft_lie_higher_by_eV": [0.14, 0.24, 0.25, 0.27], "bonded_neighbours_Å": {"Hf55": "H96 1.81, H95 1.97, H97 2.01, O81 1.93, F72 2.11, F94 2.23"}, "bonds_that_tie_it_to_the_surface_Å": {"Hf55": [1.93, 2.11, 2.23]}, "ligands'_bonds_to_metal_atoms_Å": ["H: H95–Hf55 1.97, H95–Hf84 2.11", "H: H96–Hf55 1.81", "H: H97–Hf55 2.01, H97–Hf84 2.01"], "rise_from_its_starting_place_Å": -0.28, "bader_charges_e": {"Hf55": 2.46, "H95": -0.61, "H96": -0.48, "H97": -0.59, "sum over the ligands": -1.69}, "gap_eV": {"r²SCAN+rVV10": 4.11, "HSE06-D3(BJ)": 5.06}, "band_edges_from_the_vacuum_eV": {"r²SCAN+rVV10": {"highest_filled": -7.33, "lowest_empty": -3.23}, "HSE06-D3(BJ)": {"highest_filled": -7.88, "lowest_empty": -2.82}}, "dipole_e_Å": -0.69, "positions_Å": "Hf55 4.36 4.99 16.75; F72 5.15 3.11 17.27; O81 5.97 6.00 16.38; Hf84 1.89 6.94 15.40; F94 2.65 3.58 16.99; H95 3.42 5.51 15.10; H96 4.20 5.45 18.49; H97 3.05 6.50 16.99"}, {"state": "H₂", "formula": "H₂", "bonded_neighbours_Å": {"H1": "H2 0.74"}, "bader_charges_e": {"H1": 0.0, "H2": 0.0}}, {"state": "HF", "formula": "HF", "bonded_neighbours_Å": {"H1": "F2 0.92"}, "bader_charges_e": {"H1": 0.72, "F2": -0.72}}, {"state": "the surface without its Hf atom and 4 F", "formula": "Hf₂₇H₆O₅₅F₄", "other_starts_relaxed_by_dft_lie_higher_by_eV": [0.21, 0.35, 0.42], "bonded_neighbours_Å": {"F92": "Hf82 1.91", "Hf82": "F92 1.91, O81 1.96, O67 1.99, O76 2.11, O54 2.18", "Hf77": "O23 2.00, O51 2.01, O73 2.07, O76 2.15, O53 2.24, O64 2.26", "Hf72": "O23 1.98, O57 1.99, O51 2.07, O65 2.08, F80 2.23, F75 2.34", "Hf70": "F69 1.89, O55 2.01, O78 2.05, O60 2.07, O66 2.11", "Hf24": "O44 2.00, O64 2.01, O25 2.02, O51 2.08, O10 2.11, O79 2.23", "O79": "Hf48 1.99, Hf38 2.20, Hf24 2.23", "Hf38": "O34 1.99, O29 2.05, O10 2.09, O55 2.13, O79 2.20, O83 2.29, O44 2.34"}, "gap_eV": {"r²SCAN+rVV10": 4.35, "HSE06-D3(BJ)": 5.45}, "dipole_e_Å": -0.44, "positions_Å": "Hf24 4.00 3.95 12.77; Hf38 6.21 5.76 11.69; Hf70 7.59 6.55 15.21; Hf72 4.60 1.57 15.97; Hf77 2.01 3.12 15.26; O79 4.14 6.14 12.36; Hf82 1.89 7.03 15.51; F92 3.17 6.84 16.91"}, {"state": "HfH₃F", "formula": "HfH₃F", "bonded_neighbours_Å": {"Hf1": "H2 1.83, H4 1.83, H3 1.83, F5 1.86"}, "bader_charges_e": {"Hf1": 2.34, "H2": -0.56, "H3": -0.56, "H4": -0.56, "F5": -0.68}, "homo_lumo_gap_eV": {"r²SCAN+rVV10": 4.92, "HSE06-D3(BJ)": 5.87}, "positions_Å": "Hf1 7.86 8.14 8.00; H2 6.52 8.11 9.23; H3 7.60 9.48 6.78; H4 8.03 6.52 7.17; F5 9.46 8.49 8.90"}, {"state": "HfF₄", "formula": "HfF₄", "bonded_neighbours_Å": {"Hf1": "F5 1.89, F2 1.89, F4 1.89, F3 1.89"}, "bader_charges_e": {"Hf1": 2.78, "F5": -0.69}}, {"state": "SiH₄", "formula": "SiH₄", "bonded_neighbours_Å": {"Si1": "H2 1.48, H4 1.48, H3 1.48, H5 1.48"}, "bader_charges_e": {"Si1": 2.77, "H5": -0.69}}, {"state": "SiH₃F", "formula": "SiH₃F", "bonded_neighbours_Å": {"Si1": "H3 1.48, H2 1.48, H4 1.48, F5 1.60"}, "bader_charges_e": {"Si1": 2.96, "H4": -0.7, "F5": -0.87}}]}, "run_times": ["r²SCAN+rVV10 relaxation in our DFT code, with the learned potential PET-MAD choosing the steps, 22 runs (92 to 97 atoms): 44 to 205 s each on 16 vCPUs (AMD EPYC, AMD EPYC 9755, Intel Xeon).", "r²SCAN+rVV10 single point in our DFT code, with a search for lower electronic states, 22 runs (92 to 97 atoms): 86 to 276 s each on 16 vCPUs (AMD EPYC, AMD EPYC 9755, Intel Xeon).", "search for low forms with the learned potential PET-MAD and D3(BJ), 8 runs (92 to 97 atoms): 970 to 3,118 s each on 16 vCPUs (AMD EPYC, Intel Xeon).", "search for low forms with the learned potential PET-MAD and D3(BJ), 2 runs (92 to 97 atoms): 1,340 to 1,864 s each on 32 vCPUs (AMD EPYC, Intel Xeon).", "rev-vdW-DF2 single point in our DFT code, with a search for lower electronic states, 5 runs (92 to 97 atoms): 72 to 146 s each on 16 vCPUs (AMD EPYC, AMD EPYC 9755, Intel Xeon 6975P-C).", "RPBE single point in our DFT code, with a search for lower electronic states, 5 runs (92 to 97 atoms): 41 to 131 s each on 16 vCPUs (AMD EPYC, AMD EPYC 9755, Intel Xeon 6975P-C).", "HSE06-D3(BJ) single point in our DFT code, with a search for lower electronic states, 3 runs (97 atoms): 20 to 21 s each on one H100.", "ωB97M-V single point in our DFT code, with a search for lower electronic states, 3 runs (97 atoms): 52 s each on one H100.", "search for a molecule's low forms with the learned potential OrbMol-v2, 6 runs (2 to 5 atoms): 13 to 20 s each on 8 vCPUs (AMD EPYC, Intel Xeon).", "r²SCAN+rVV10 relaxation of a molecule in our DFT code, with the learned potential OrbMol-v2 choosing the steps, 6 runs (2 to 5 atoms): 10 to 37 s each on 16 vCPUs (AMD EPYC).", "r²SCAN+rVV10 single point of a molecule in our DFT code, with a search for lower electronic states, 6 runs (2 to 5 atoms): 32 to 119 s each on 8 vCPUs (AMD EPYC).", "rev-vdW-DF2 single point of a molecule in our DFT code, with a search for lower electronic states, 6 runs (2 to 5 atoms): 16 to 40 s each on 8 vCPUs (AMD EPYC).", "RPBE single point of a molecule in our DFT code, with a search for lower electronic states, 6 runs (2 to 5 atoms): 8 to 20 s each on 8 vCPUs (AMD EPYC).", "HSE06-D3(BJ) single point of a molecule in our DFT code, with a search for lower electronic states, 5 runs (2 to 5 atoms): 19 to 42 s each on 8 vCPUs (AMD EPYC).", "ωB97M-V single point of a molecule in our DFT code, with a search for lower electronic states, 4 runs (2 to 5 atoms): 66 to 215 s each on 8 vCPUs (AMD EPYC).", "HSE06-D3(BJ) single point in our DFT code, with a search for lower electronic states (92 atoms): 20 s on one H200.", "ωB97M-V single point in our DFT code, with a search for lower electronic states (92 atoms): 46 s on one H200.", "a run of our DFT code that needed more memory (5 atoms): 113 s on 8 vCPUs (AMD EPYC).", "ωB97M-V single point of a molecule in our DFT code, with a search for lower electronic states (5 atoms): 19 s on one H200.", "HSE06-D3(BJ) single point of a molecule in our DFT code, with a search for lower electronic states (5 atoms): 11 s on one H200.", "ωB97M-V single point of a molecule in our DFT code, with a search for lower electronic states (5 atoms): 17 s on one H100.", "HSE06-D3(BJ) single point in our DFT code, with a search for lower electronic states (92 atoms): 822 s on 16 vCPUs (AMD EPYC 9755).", "ωB97M-V single point in our DFT code, with a search for lower electronic states (92 atoms): 2,588 s on 16 vCPUs (AMD EPYC)."]}